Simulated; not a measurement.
{"material": "amorphous SiO₂/largely crystalline HfO₂ with an oxide layer of 75% Ti and 25% Lu", "family": "dipole layers between amorphous silica and largely crystalline hafnia", "design": {"dopant": "Ti", "codopant": "Lu", "share": 25}, "added_cations_1e14_per_cm2": {"Lu": 1.81, "Ti": 5.44}, "method": "Learned potentials made this structure. NEP89 quenched the two films, and PET-MAD relaxed them, and then, with every mass set to 25 u, melted the middle of the stack at 5000 K, held it at 3200 K for 4.5 ps, cooled it to 1400 K in 9 ps and then to 100 K, and relaxed it. r²SCAN at 500 eV (PAW, Γ point, dipole correction) then relaxed it for up to 12 steps, towards 0.12 eV/Å. Atoms tagged 0 stayed where the potentials put them, and those tagged 2 moved as one body. The undoped stacks' and crystalline oxides' values were calculated beforehand in the DFT code, with the same PAW files. A threshold shift is the vacuum step of a blank, which is the same stack with a layer of HfO₂, less this stack's.", "check_against_measurements": "This method missed its check: for six elements, differences between mean shifts were 0.32 V off, where 0.25 was allowed and predicting no change gives 0.44. That supports a large change's direction, and not its size. The other quantities are unchecked. No measured shift was compared for Lu. Measured with Ti alone, in other stacks: about +0.25 V for 1 nm of its oxide (Maeng et al., Applied Physics Letters 96, 082905, 2010).", "limits": "There is no silicon channel, gate metal or fixed charge, and the layer was put at the interface by hand. The potentials have no explicit long-range electrostatics. PET-MAD's energies favour large dipoles more than r²SCAN's do, so it probably exaggerates differences between layers. The slab's free faces can set its gap. The melt's height is fixed by an assumed volume for each oxide, which the added thickness mostly repeats.", "note": "This is one small glass. Its step scatters from glass to glass by 0.6 to 1.2 V, depending on the layer, so only the mean of many is a prediction. A state's shares are as the DFT code divides it among the atoms, and another division would give other shares.", "zero_of_the_shifts": "The blank only adds HfO₂ to HfO₂, which should shift nothing, yet its vacuum step lies 0.26 ± 0.05 V from that of the stack with no layer, for an unknown cause. So the zero of these shifts is unsure by about that much, and those from the blank were mostly more negative than the measured ones. This layer's mean shift is negative from the blank and positive from the stack with no layer, so the calculation doesn't show which way it moves a threshold.", "threshold_shift_of_all_cells_V": {"mean": -0.099, "standard_error": 0.064, "cells": 126, "mean_from_the_stack_with_no_layer": 0.167}, "r2SCAN": {"vacuum_step_hafnia_less_silica_eV": -1.323, "slab_gap_eV": 3.372, "highest_filled_state_shares": {"O": 0.95, "Si": 0.0, "Hf": 0.04, "Ti": 0.0, "Lu": 0.0}, "lowest_empty_state_shares": {"O": 0.2, "Si": 0.0, "Hf": 0.02, "Ti": 0.76, "Lu": 0.01}, "threshold_shift_V": 0.307, "largest_force_left_eV_per_angstrom": 0.062, "dopants": {"Lu": {"effective_coordination_number": 4.74, "oxygen_bond_angstrom": 2.158, "share_of_its_oxygens_on_Si": 0.44, "share_of_its_oxygens_on_Hf": 0.33}, "Ti": {"effective_coordination_number": 4.31, "oxygen_bond_angstrom": 1.867, "share_of_its_oxygens_on_Si": 0.33, "share_of_its_oxygens_on_Hf": 0.5}}, "Si_O_Si_bridges": 40, "oxygens_on_one_Si": 16, "O_O_bonds": 0}, "structure_from_the_learned_potentials": {"cell_angstrom": [10.5, 10.5, 29.0], "elements": "O Si O O O Si Si Si Si O O Si O O O O Si O O O O O O Si O Si O O O O O Si O O O O Si O O Si O O Si O Si Si O O O Si Si Si Si O Si Si O Si O O O Si Si O O O O O O O O O O Hf O O O Hf Hf Hf O O O Hf O O O O Hf Hf Hf Hf O Hf Hf O O O O O Hf Hf O O O Hf Hf Hf O O O O O O O Hf O O O O O O O Hf O O Hf Hf Hf O O Hf O O O O Hf O O O O O O Hf O O O Ti O Ti O Ti O O Ti Ti O O Ti O O Lu O O O O Lu", "tags": "10011101111111000001100011010111011110101011100001010001110100000111000122221112212121111111212211222121222122221112111221121212211122112211221211111111111111111111111", "positions_angstrom": [[3.867, 1.369, 11.923], [4.524, 10.298, 5.827], [1.972, 4.996, 6.373], [3.262, 0.078, 9.769], [2.691, 5.251, 10.718], [4.478, 2.9, 12.083], [3.104, 3.962, 6.943], [1.901, 7.427, 14.028], [8.041, 9.696, 11.099], [0.824, 8.356, 10.41], [2.577, 6.352, 13.024], [0.53, 9.061, 11.848], [7.082, 0.203, 11.836], [7.092, 6.654, 8.783], [4.598, 0.019, 7.465], [3.506, 0.895, 5.164], [0.924, 6.164, 6.838], [7.426, 4.479, 6.22], [9.435, 8.549, 8.537], [0.978, 4.214, 12.428], [9.458, 9.44, 11.9], [1.912, 10.171, 6.769], [0.801, 6.593, 8.407], [9.848, 1.529, 6.171], [1.729, 10.174, 11.935], [0.158, 9.64, 16.488], [3.828, 8.836, 5.603], [9.083, 5.333, 13.284], [4.62, 3.964, 6.276], [8.734, 5.676, 15.92], [4.696, 3.618, 10.637], [10.381, 7.48, 9.409], [3.237, 8.404, 8.121], [7.392, 4.918, 10.77], [5.031, 8.249, 16.282], [7.279, 8.219, 10.837], [2.571, 0.759, 11.086], [7.57, 10.186, 7.42], [9.627, 3.33, 11.08], [2.565, 8.672, 6.647], [1.521, 2.019, 10.973], [9.697, 3.078, 6.578], [9.194, 4.613, 14.755], [4.989, 6.303, 10.076], [6.167, 7.508, 9.836], [2.15, 1.126, 6.047], [9.974, 0.565, 7.484], [9.91, 5.659, 6.454], [6.497, 2.114, 6.807], [4.031, 4.946, 9.85], [7.138, 0.727, 6.237], [0.375, 2.74, 11.935], [8.919, 4.444, 6.926], [8.658, 4.427, 8.544], [4.135, 9.626, 8.75], [7.292, 5.07, 9.162], [5.371, 8.858, 9.418], [2.379, 4.974, 12.26], [6.092, 4.233, 8.422], [3.402, 1.886, 18.229], [2.488, 2.455, 6.943], [8.942, 10.105, 8.302], [6.124, 3.7, 6.879], [1.508, 7.546, 6.164], [8.492, 1.073, 5.392], [1.317, 6.668, 15.294], [8.541, 0.047, 9.783], [0.425, 6.712, 17.8], [3.309, 4.565, 8.408], [6.03, 0.002, 5.291], [0.724, 1.404, 5.314], [9.666, 6.416, 10.429], [3.557, 2.737, 22.018], [5.307, 3.853, 22.3], [0.06, 5.263, 21.818], [5.3, 5.224, 23.768], [5.327, 6.594, 19.84], [7.074, 0.158, 19.707], [7.107, 5.532, 19.617], [7.06, 1.27, 23.409], [7.057, 0.014, 21.827], [6.953, 9.595, 17.872], [1.806, 10.474, 23.781], [1.431, 5.064, 16.437], [7.054, 7.987, 22.01], [5.396, 9.311, 20.095], [1.803, 9.387, 20.139], [0.209, 0.446, 15.565], [1.832, 8.176, 18.501], [3.591, 0.385, 19.762], [0.072, 5.487, 19.681], [5.294, 2.889, 18.319], [3.545, 5.264, 21.818], [8.889, 2.844, 18.335], [8.81, 3.852, 22.302], [8.804, 5.227, 23.769], [1.856, 1.434, 20.164], [5.086, 4.106, 19.949], [8.812, 10.474, 23.779], [5.307, 10.475, 23.782], [5.304, 9.105, 22.309], [3.472, 5.55, 19.659], [3.554, 0.013, 21.825], [2.974, 4.398, 15.39], [0.059, 2.737, 22.02], [3.55, 6.515, 23.403], [1.807, 3.854, 22.306], [10.481, 0.297, 19.777], [0.059, 0.015, 21.821], [0.053, 7.989, 22.013], [5.311, 2.417, 23.829], [1.799, 7.668, 23.833], [8.905, 4.154, 20.168], [8.885, 6.569, 19.334], [2.78, 4.418, 18.049], [3.558, 1.268, 23.409], [8.729, 1.658, 16.672], [1.746, 6.674, 19.983], [7.91, 0.447, 14.695], [1.81, 2.417, 23.836], [5.305, 7.665, 23.831], [3.621, 9.578, 18.181], [8.395, 3.211, 14.627], [7.052, 6.518, 23.398], [3.203, 8.379, 14.382], [7.05, 5.263, 21.814], [5.337, 8.064, 18.384], [8.805, 9.105, 22.305], [0.059, 1.266, 23.409], [5.318, 1.387, 19.928], [1.671, 8.997, 16.465], [8.864, 7.085, 17.252], [7.061, 2.738, 22.015], [8.8, 7.667, 23.83], [9.359, 8.697, 16.203], [1.751, 4.074, 20.229], [1.803, 9.105, 22.306], [3.552, 7.988, 22.019], [5.247, 3.444, 16.372], [3.502, 7.034, 18.174], [1.804, 5.225, 23.78], [8.808, 2.418, 23.836], [8.785, 9.514, 20.216], [0.053, 6.519, 23.403], [0.297, 1.789, 18.341], [6.812, 1.568, 18.048], [5.303, 5.784, 14.498], [9.353, 1.595, 14.782], [3.483, 3.932, 12.876], [4.969, 7.603, 14.561], [5.481, 0.531, 15.784], [9.079, 5.03, 11.48], [5.776, 8.849, 13.685], [0.154, 4.081, 15.292], [1.786, 2.784, 18.824], [4.642, 4.107, 14.83], [8.731, 1.468, 19.771], [10.371, 1.851, 13.178], [7.145, 0.448, 16.553], [5.501, 2.706, 13.333], [6.924, 6.866, 17.896], [6.105, 0.506, 13.544], [7.167, 4.062, 18.284], [0.763, 8.197, 13.198], [0.118, 4.17, 18.094], [0.124, 9.612, 18.16], [3.626, 9.834, 16.073]]}, "structure_after_r2SCAN": {"cell_angstrom": [10.5, 10.5, 29.0], "elements": "O Si O O O Si Si Si Si O O Si O O O O Si O O O O O O Si O Si O O O O O Si O O O O Si O O Si O O Si O Si Si O O O Si Si Si Si O Si Si O Si O O O Si Si O O O O O O O O O O Hf O O O Hf Hf Hf O O O Hf O O O O Hf Hf Hf Hf O Hf Hf O O O O O Hf Hf O O O Hf Hf Hf O O O O O O O Hf O O O O O O O Hf O O Hf Hf Hf O O Hf O O O O Hf O O O O O O Hf O O O Ti O Ti O Ti O O Ti Ti O O Ti O O Lu O O O O Lu", "tags": "10011101111111000001100011010111011110101011100001010001110100000111000122221112212121111111212211222121222122221112111221121212211122112211221211111111111111111111111", "positions_angstrom": [[3.78, 1.414, 11.904], [4.524, 10.298, 5.827], [1.972, 4.996, 6.373], [3.242, 0.083, 9.754], [2.665, 5.302, 10.692], [4.407, 2.94, 12.057], [3.104, 3.962, 6.943], [1.809, 7.486, 13.983], [7.994, 9.708, 11.066], [0.79, 8.362, 10.412], [2.449, 6.38, 12.993], [0.464, 9.102, 11.823], [6.99, 0.208, 11.756], [7.071, 6.662, 8.743], [4.598, 0.019, 7.465], [3.506, 0.895, 5.164], [0.924, 6.164, 6.838], [7.426, 4.479, 6.22], [9.435, 8.549, 8.537], [0.899, 4.231, 12.339], [9.398, 9.482, 11.881], [1.912, 10.171, 6.769], [0.801, 6.593, 8.407], [9.848, 1.529, 6.171], [1.662, 10.216, 11.896], [0.005, 9.768, 16.39], [3.828, 8.836, 5.603], [9.073, 5.476, 13.225], [4.62, 3.964, 6.276], [8.637, 5.778, 15.857], [4.654, 3.652, 10.622], [10.372, 7.483, 9.396], [3.237, 8.404, 8.121], [7.348, 4.961, 10.755], [4.885, 8.359, 16.207], [7.276, 8.213, 10.808], [2.509, 0.785, 11.038], [7.57, 10.186, 7.42], [9.541, 3.346, 11.016], [2.565, 8.672, 6.647], [1.449, 2.034, 10.897], [9.697, 3.078, 6.578], [9.118, 4.732, 14.682], [4.972, 6.326, 10.059], [6.16, 7.511, 9.812], [2.15, 1.126, 6.047], [9.974, 0.565, 7.484], [9.91, 5.659, 6.454], [6.497, 2.114, 6.807], [4.007, 4.981, 9.838], [7.138, 0.727, 6.237], [0.295, 2.756, 11.854], [8.919, 4.444, 6.926], [8.658, 4.427, 8.544], [4.135, 9.626, 8.75], [7.288, 5.084, 9.143], [5.373, 8.872, 9.415], [2.294, 5.006, 12.216], [6.092, 4.233, 8.422], [3.234, 2.043, 18.162], [2.488, 2.455, 6.943], [8.942, 10.105, 8.302], [6.124, 3.7, 6.879], [1.508, 7.546, 6.164], [8.492, 1.073, 5.392], [1.227, 6.77, 15.268], [8.534, 0.063, 9.771], [0.277, 6.851, 17.723], [3.309, 4.565, 8.408], [6.03, 0.002, 5.291], [0.724, 1.404, 5.314], [9.635, 6.419, 10.38], [3.382, 2.931, 21.926], [5.132, 4.047, 22.207], [-0.114, 5.458, 21.726], [5.126, 5.418, 23.676], [5.173, 6.773, 19.756], [6.906, 0.33, 19.613], [6.95, 5.707, 19.526], [6.885, 1.464, 23.317], [6.883, 0.208, 21.735], [6.804, 9.77, 17.762], [1.631, 10.668, 23.689], [1.314, 5.176, 16.39], [6.88, 8.182, 21.918], [5.221, 9.494, 19.994], [1.638, 9.571, 20.038], [0.045, 0.607, 15.523], [1.675, 8.329, 18.418], [3.423, 0.548, 19.667], [-0.086, 5.659, 19.596], [5.129, 3.048, 18.275], [3.371, 5.458, 21.726], [8.732, 3.022, 18.253], [8.636, 4.046, 22.21], [8.629, 5.421, 23.677], [1.687, 1.611, 20.1], [4.919, 4.288, 19.888], [8.638, 10.669, 23.687], [5.133, 10.669, 23.69], [5.13, 9.299, 22.217], [3.317, 5.726, 19.582], [3.38, 0.207, 21.733], [2.865, 4.521, 15.322], [-0.115, 2.931, 21.928], [3.376, 6.709, 23.311], [1.633, 4.049, 22.214], [10.304, 0.452, 19.68], [-0.116, 0.209, 21.729], [-0.121, 8.183, 21.921], [5.136, 2.611, 23.737], [1.625, 7.862, 23.741], [8.745, 4.336, 20.071], [8.732, 6.741, 19.249], [2.651, 4.572, 17.987], [3.384, 1.462, 23.317], [8.544, 1.86, 16.575], [1.586, 6.856, 19.903], [7.773, 0.575, 14.625], [1.635, 2.611, 23.744], [5.131, 7.859, 23.739], [3.456, 9.739, 18.073], [8.29, 3.354, 14.489], [6.878, 6.712, 23.306], [3.11, 8.444, 14.298], [6.875, 5.457, 21.722], [5.188, 8.217, 18.297], [8.631, 9.299, 22.213], [-0.115, 1.46, 23.317], [5.143, 1.567, 19.854], [1.514, 9.132, 16.356], [8.728, 7.222, 17.16], [6.887, 2.932, 21.923], [8.626, 7.861, 23.738], [9.228, 8.806, 16.086], [1.583, 4.256, 20.143], [1.629, 9.299, 22.214], [3.378, 8.182, 21.927], [5.117, 3.512, 16.293], [3.347, 7.197, 18.096], [1.629, 5.419, 23.688], [8.634, 2.612, 23.744], [8.61, 9.69, 20.115], [-0.121, 6.713, 23.311], [0.126, 1.938, 18.266], [6.633, 1.725, 17.971], [5.226, 5.853, 14.436], [9.216, 1.729, 14.703], [3.394, 3.963, 12.841], [4.873, 7.666, 14.511], [5.312, 0.632, 15.651], [9.042, 5.059, 11.447], [5.708, 8.876, 13.617], [0.058, 4.171, 15.228], [1.621, 2.931, 18.766], [4.526, 4.196, 14.772], [8.558, 1.641, 19.675], [10.289, 1.895, 13.112], [6.964, 0.639, 16.466], [5.433, 2.752, 13.289], [6.781, 7.024, 17.81], [5.991, 0.541, 13.452], [6.984, 4.216, 18.222], [0.666, 8.264, 13.184], [-0.032, 4.324, 18.016], [-0.04, 9.753, 18.062], [3.478, 9.942, 15.963]]}, "run_times": ["melt and quench of 2 cells with the learned potential PET-MAD, 64 runs (167 atoms): 2,076 to 5,847 s each on 4 vCPUs (AMD EPYC, Intel Xeon).", "r²SCAN relaxation, 128 runs (167 atoms): 122 to 1,165 s each on 16 vCPUs (AMD EPYC, Intel Xeon).", "HSE06 single point, 4 runs (167 atoms): 754 to 1,381 s each on 16 vCPUs (Intel Xeon)."]}